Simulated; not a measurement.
{"formula": "C32H32N2O4Zn", "space_group": "C2", "property": "Bader charges", "method": {"name": "r²SCAN+rVV10, with Bader's analysis of the density", "program": "our DFT code", "known_error": "In our tests on over 100 crystals, our DFT code's and VASP's mean charges of an element differed by 0.01 e in the median, and by about 0.3 e at most, in perchlorates, where our DFT code's match a calculation with all the electrons."}, "notes": ["Sites are numbered by element in the order of the structure's list, and are given only where an element's atoms differ by 0.05 e or more.", "A Bader charge is not an oxidation state: in a salt it's usually smaller, and in an alloy it also counts how the atoms share the space.", "Our own script averages the atoms' charges, and gives any maximum of the density on a bond between two like atoms of a non-metal or metalloid to those atoms.", "The remaining notes are on the crystal's structure and ground state.", "In a crystal of molecules, the gap in r²SCAN+rVV10 was typically 35 to 45% narrower than by G₀W₀ in our tests."], "caution": "The crystal's structure or ground state is in some doubt; see the notes after the results.", "values": {"mean_charges_e": {"N": -1.28, "H": 0.04, "Zn": 1.3, "C": 0.15, "O": -1.21}, "charges_of_unlike_sites_e": {"H1": 0.05, "H2": 0.05, "H3": 0.05, "H4": 0.03, "H5": 0.04, "H6": 0.06, "H7": 0.06, "H8": 0.04, "H9": 0.06, "H10": 0.0, "H11": 0.03, "H12": 0.02, "H13": 0.05, "H14": 0.06, "H15": 0.03, "H16": 0.06, "C1": -0.04, "C2": -0.04, "C3": -0.03, "C4": -0.05, "C5": -0.05, "C6": 0.77, "C7": -0.04, "C8": -0.03, "C9": -0.05, "C10": -0.01, "C11": 0.66, "C12": 0.5, "C13": 0.35, "C14": -0.03, "C15": 0.46, "C16": -0.02, "O1": -1.25, "O2": -1.17}, "mean_basin_volumes_Å3": {"N": 12.9, "H": 6.7, "Zn": 11.2, "C": 10.0, "O": 15.2}}, "structure": {"cell": {"a": 17.445, "b": 8.312, "c": 12.057, "beta": 132.54}, "sites": [["N", "4c", 0.1338, -0.0091, 0.1448], ["H", "4c", 0.0538, 0.9111, 0.6151], ["H", "4c", -0.0074, 0.3435, 0.3238], ["H", "4c", 0.0616, 0.5577, 0.2692], ["H", "4c", 0.0635, 0.6796, 0.4591], ["H", "4c", 0.0556, 0.6663, -0.0103], ["H", "4c", 0.0936, 0.2573, 0.5882], ["H", "4c", 0.1657, 1.0212, 0.8679], ["H", "4c", 0.129, 0.4402, 0.1886], ["H", "4c", 0.1678, 0.3977, 0.0881], ["H", "4c", 0.1705, 0.551, 0.7296], ["H", "4c", 0.2439, 0.1369, 0.0891], ["H", "4c", 0.1802, 0.4675, 0.8736], ["H", "4c", 0.2273, 0.8032, 0.1792], ["H", "4c", 0.2445, 0.9018, 0.3585], ["H", "4c", 0.2662, 0.8049, 0.7337], ["H", "4c", 0.2391, 0.4191, 0.4471], ["Zn", "2a", 0, 0.107, 0], ["C", "4c", -0.0126, 0.6604, 0.7605], ["C", "4c", 0.013, 0.728, 0.3456], ["C", "4c", 0.052, 0.8572, 0.6951], ["C", "4c", 0.0519, 0.2512, 0.3753], ["C", "4c", 0.0529, 0.7219, 0.9057], ["C", "4c", 0.0665, 0.1794, 0.284], ["C", "4c", 0.1162, 0.9201, 0.84], ["C", "4c", 0.1176, 0.8532, 0.9472], ["C", "4c", 0.1078, 0.2037, 0.5216], ["C", "4c", 0.1459, 0.0589, 0.3541], ["C", "4c", 0.176, 0.9792, 0.2833], ["C", "4c", 0.1838, 0.0828, 0.5883], ["C", "4c", 0.1906, 0.911, 0.1086], ["C", "4c", 0.2029, 0.013, 0.5054], ["C", "4c", 0.1954, 0.4147, 0.1997], ["C", "4c", 0.2243, 0.5233, 0.8496], ["O", "4c", 0.0083, 0.2266, 0.1449], ["O", "4c", 0.2334, 0.0454, 0.7337]], "relaxed_in": "r²SCAN+rVV10", "starting_structure": "a measured one from the Crystallography Open Database"}, "ground_state": {"method": "r²SCAN+rVV10", "program": "our DFT code", "energy_above_hull_meV_per_atom": 184, "magnetic_order": "none"}, "notes_on_the_results": {"notes": ["The remaining notes are on the crystal's structure and ground state.", "The crystal's relaxation moved far from the starting structure.", "Its volume ends 8% smaller than in the measured structure from which it began. The calculation leaves out thermal and zero-point expansion."]}, "run_times": {"this_property": ["Our DFT code, r²SCAN+rVV10 single point with Bader charges (71 atoms, 72 k-points): 45 s on 16 vCPUs (AMD EPYC)."]}}